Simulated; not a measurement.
{"formula": "LaInO3", "space_group": "P6_3cm", "property": "elastic stiffness", "method": {"name": "r²SCAN, from the stresses under strains of about 1% with the atoms relaxed, at 0 K", "program": "dft", "known_error": "In our tests of r²SCAN on semiconductors and insulators without moments, the bulk modulus was typically 6% from the measured one (167 crystals), and the shear modulus 4%, mostly too high (57)."}, "notes": ["The constants are the independent ones, in Voigt's notation, with x along a and y in the plane of a and b.", "The first three moduli are a polycrystal's, as Hill's means of Reuss's and Voigt's bounds, and they give the sound speeds and the Debye temperature. The hydrostatic bulk modulus is a single crystal's, in the limit of zero pressure. The minimum conductivity is Cahill's estimate of what vibrations alone would carry in the same solid fully disordered, at high temperature, and isn't the crystal's.", "An elastically stable crystal can still have unstable vibrations.", "The remaining notes are on the crystal's structure and ground state.", "The gap in r²SCAN is typically 20 to 30% too narrow, by our tests."], "values": {"bulk_modulus_GPa": 140, "shear_modulus_GPa": 53.2, "young_modulus_GPa": 142, "poisson_ratio": 0.33, "elastically_stable": true, "elastic_constants_GPa": {"C11": 198, "C12": 99.4, "C13": 114, "C33": 212, "C44": 62.9}, "density_g_per_cm3": 6.39, "hydrostatic_bulk_modulus_GPa": 139, "bulk_modulus_bounds_GPa": [139, 140], "shear_modulus_bounds_GPa": [52.6, 53.7], "universal_anisotropy_index": 0.11, "bulk_over_shear_modulus": 2.63, "young_moduli_along_x_y_z_GPa": [126, 126, 125], "linear_compressibilities_along_x_y_z_per_TPa": [2.65, 2.65, 1.88], "longitudinal_sound_speed_km_per_s": 5.74, "transverse_sound_speed_km_per_s": 2.89, "mean_sound_speed_km_per_s": 3.24, "debye_temperature_K": 385, "minimum_lattice_thermal_conductivity_W_per_m_K": 1.0}, "structure": {"cell": {"a": 6.61, "c": 12.437}, "sites": [["La", "2a", 0, 0, 0], ["La", "4b", "1/3", "2/3", 0.0302], ["In", "6c", 0.3337, 0, 0.2682], ["O", "2a", 0, 0, 0.2886], ["O", "4b", "1/3", "2/3", 0.2524], ["O", "6c", 0.3136, 0, 0.1012], ["O", "6c", 0.3531, 0, 0.4347]], "relaxed_in": "r²SCAN", "starting_structure": "a calculated one from the Alexandria database"}, "ground_state": {"method": "r²SCAN", "program": "dft", "energy_above_hull_meV_per_atom": 25, "magnetic_order": "none"}, "notes_on_the_results": {"notes": ["The remaining notes are on the crystal's structure and ground state.", "The crystal lies 25 meV per atom above another structure of this formula, a measured one (COD 2013696) in space group Pnma."]}, "run_times": {"this_property": ["r²SCAN relaxation in a fixed cell for the elastic constants, 5 runs (30 atoms, 75 k-points): from 16 s (1 step) to 61 s (4 steps) on 16 vCPUs (AMD EPYC), summing to 3.3 min."]}}